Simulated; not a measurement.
{"formula": "Ga2HfCl6", "space_group": "P-31m", "property": "effective masses", "method": {"name": "r²SCAN+rVV10 without spin–orbit coupling or phonons, as the bare bands' conductivity masses, averaged over each edge's carriers at 300 K", "program": "The DFT code and BoltzTraP2 26.3.1"}, "notes": ["A carrier's mass is the harmonic mean over directions.", "The distance to the next band is the least at one k-point, among the states within 0.1 eV of the edge.", "Coordinates of k are in the reciprocal axes of the conventional cell.", "The remaining notes are on the crystal's structure and ground state.", "The gap of a halide in r²SCAN+rVV10 is typically 25 to 35% too narrow, by our tests."], "caution": "Some of these results are doubtful; see the notes after them.", "values": {"electron_mass_mₑ": 5.5, "electron_masses_by_direction_mₑ": {"in the ab plane": 4.6, "along c": 9.3}, "electron_density_of_states_mass_mₑ": 9.8, "effective_density_of_conduction_states_at_300_K_per_cm3": 7.7e+20, "conduction_bottom_at": "near k = (0.33, 0.33, 0.05)", "distance_to_the_next_conduction_band_eV": 0.0, "hole_mass_mₑ": 0.74, "hole_masses_by_direction_mₑ": {"in the ab plane": 0.52, "along c": 4.0}, "hole_density_of_states_mass_mₑ": 1.0, "effective_density_of_valence_states_at_300_K_per_cm3": 2.6e+19, "valence_top_at": "A", "distance_to_the_next_valence_band_eV": 0.74}, "structure": {"cell": {"a": 7.176, "c": 5.833}, "sites": [["Ga", "2c", "1/3", "2/3", 0], ["Hf", "1a", 0, 0, 0], ["Cl", "6k", 0.2813, 0, 0.2407]], "relaxed_in": "r²SCAN+rVV10", "starting_structure": "a calculated one, made by putting other elements into a structure from the Materials Project or the Crystallography Open Database and relaxing it with the learned potential PET-OMat"}, "ground_state": {"method": "r²SCAN+rVV10", "program": "dft", "energy_above_hull_meV_per_atom": 78, "magnetic_order": "none"}, "notes_on_the_results": {"notes": ["The remaining notes are on the crystal's structure and ground state.", "Another structure of this formula, one from Alexandria in space group P2_1/c, lies 40 meV per atom below the crystal."], "on_the_method": {"known_error": "We have no test on bands as narrow as its electrons', whose masses depend strongly on the functional, and whose real carriers often hop as small polarons, while in our tests the holes' masses of nine semiconductors were 13% off HSE06's."}}, "run_times": {"this_property": ["r²SCAN+rVV10 single point with band energies (9 atoms, 4×4×4 k-mesh, bands at 37 k-points): 16 s on 4 vCPUs (Intel Xeon).", "r²SCAN+rVV10 single point with band energies, 4 runs (9 atoms, 4×4×4 k-mesh): from 9 s (bands at 223 k-points) to 27 s (bands at 256 k-points) on 16 vCPUs (Intel Xeon), summing to 78 s.", "BoltzTraP2, band interpolation and Boltzmann transport (9 atoms, 5 bands, 480 irreducible k-points): 6 s on 4 vCPUs (AMD EPYC).", "Together these used 22 vCPU-minutes."]}}